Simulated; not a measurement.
{"formula": "Ca3GaN3", "space_group": "Cmcm", "property": "lattice thermal conductivity", "of": {"temperature_K": 600}, "method": {"name": "the phonons' Boltzmann equation with three-phonon, four-phonon and isotope scattering, and wave-like tunnelling between branches, on forces from r²SCAN", "program": "The DFT code, phono3py 4.13 and FourPhonon 1.3, with our own scripts for the force constants", "known_error": "In our test of r²SCAN near 300 K on 7 crystals with such strongly damped phonons, it was typically a factor of 1.4 from the measured value, and mostly too low."}, "notes": ["The crystal is taken as perfectly ordered, and any mixing of its elements on one kind of site, as in a solid solution, would usually lower the conductivity, and greatly if their masses differ widely.", "The conductivity is a mean over directions, for the perfect lattice as it is at 0 K, whether or not that survives to this temperature.", "The force constants were fitted to the forces in 100 randomly displaced supercells, with Born charges found by perturbation theory with r²SCAN.", "The strongest bonds set the cubic forces' share, which says little of a loosely held atom.", "The carriers' medians are weighted by the heat that each mode carries, and that of the free path needn't be the product of the other two. These medians follow whichever modes still carry the heat, so more scattering can raise them.", "Branches are counted from the lowest at each wavevector.", "The phonons' mesh has 550 wavevectors, and a listed mode's share of the heat is that of all its equivalent wavevectors together. The modes nearest Γ also stand for the longer waves that the mesh misses, so their shares, and those of the lowest frequencies, depend on the mesh.", "Tunnelling between branches is in the conductivity, and is left out of the shares of the heat and of the medians.", "An element's sites are numbered in the order in which the structure lists them.", "Wavevectors q are in the reciprocal axes of the conventional cell. After ≡ comes the shortest equivalent one."], "caution": "Some of these results are doubtful; see the notes after them.", "values": {"conductivity_W_per_m_K": 2.8, "conductivity_by_axis_W_per_m_K": {"a": 2.7, "b": 2.7, "c": 3.1}, "isotopically_pure_conductivity_W_per_m_K": 2.8, "conductivity_in_100_nm_grains_W_per_m_K": 2.3, "conductivity_by_axis_within_one_100_nm_grain_W_per_m_K": {"a": 2.3, "b": 2.2, "c": 2.5}, "frequency_below_which_heat_is_carried_in_100_nm_grains_cm-1": {"50%": 90, "90%": 320}, "percent_of_heat_by_the_lowest_three_branches_in_100_nm_grains": 60, "lattice_thermal_diffusivity_mm2_per_s": 1.1, "isochoric_heat_capacity_MJ_per_m3_K": 2.48, "heat_carriers": {"median_free_path_nm": 11, "median_speed_km_per_s": 3.2, "median_lifetime_ps": 3.0, "percent_of_heat_capacity_that_carries_half_the_heat": 0.86}, "frequency_below_which_heat_is_carried_cm-1": {"50%": 70, "90%": 273}, "percent_of_heat_by_frequency_cm-1": {"0 to 50": 33, "50 to 100": 32, "100 to 150": 13, "150 to 200": 6, "200 to 250": 5, "250 to 300": 2, "300 to 350": 3, "350 to 400": 3, "over 400": 4}, "percent_of_heat_by_branch": {"1": 29, "2": 24, "3": 15, "4": 5, "5": 2, "6": 1, "7 to 42": 24}, "modes_that_carry_the_most_heat": [{"branch": 1, "at": "q = (0, 0, 1/11)", "equivalent_wavevectors": 2, "frequency_cm-1": 19, "speed_km_per_s": 3.2, "lifetime_ps": 81, "percent_of_heat": 3.9}, {"branch": 2, "at": "q = (0, 0, 1/11)", "equivalent_wavevectors": 2, "frequency_cm-1": 22, "speed_km_per_s": 3.6, "lifetime_ps": 61, "percent_of_heat": 3.7}, {"branch": 2, "at": "q = (0, 1/5, 0)", "equivalent_wavevectors": 2, "frequency_cm-1": 24, "speed_km_per_s": 3.6, "lifetime_ps": 54, "percent_of_heat": 3.7}, {"branch": 1, "at": "q = (1/5, 0, 0)", "equivalent_wavevectors": 2, "frequency_cm-1": 25, "speed_km_per_s": 3.2, "lifetime_ps": 55, "percent_of_heat": 3.6}, {"branch": 1, "at": "q = (1/5, 1/5, 0)", "equivalent_wavevectors": 4, "frequency_cm-1": 35, "speed_km_per_s": 3.5, "lifetime_ps": 29, "percent_of_heat": 3.6}, {"branch": 3, "at": "q = (0, 1/5, 1/11)", "equivalent_wavevectors": 4, "frequency_cm-1": 58, "speed_km_per_s": 6.3, "lifetime_ps": 7.2, "percent_of_heat": 2.5}, {"branch": 3, "at": "q = (1/5, 0, 1/11)", "equivalent_wavevectors": 4, "frequency_cm-1": 63, "speed_km_per_s": 6.2, "lifetime_ps": 4.7, "percent_of_heat": 1.8}, {"branch": 3, "at": "q = (1/5, 1/5, 1/11)", "equivalent_wavevectors": 8, "frequency_cm-1": 74, "speed_km_per_s": 5.8, "lifetime_ps": 3.0, "percent_of_heat": 1.7}], "heat_capacity_weighted_anharmonic_linewidth_percent_of_frequency": 4.9, "cubic_forces_at_classical_thermal_displacements_percent_of_harmonic": 23, "four_phonon_percent_of_heat_carrying_phonons_scattering": 13, "tunnelling_percent_of_conductivity": 19}, "structure": {"cell": {"a": 8.591, "b": 10.333, "c": 5}, "sites": [["Ca", "4c", 0, 0.1031, 0.25], ["Ca", "8g", 0.2305, 0.381, 0.25], ["Ga", "4c", 0, 0.6916, 0.25], ["N", "4c", 0, 0.8807, 0.25], ["N", "8g", 0.2047, 0.627, 0.25]], "relaxed_in": "r²SCAN", "starting_structure": "a calculated one from the Open Quantum Materials Database"}, "ground_state": {"method": "r²SCAN", "program": "dft", "energy_above_hull_meV_per_atom": 41, "magnetic_order": "none"}, "notes_on_the_results": {"notes": ["The conductivity would be 14% higher without four-phonon scattering, and 1% lower in the relaxation-time approximation.", "Our own correction for the longest sound waves, which phono3py's mesh samples poorly, gives 11% of the conductivity.", "The grains' walls are taken to scatter every phonon. The conductivity in grains includes 0.54 W/(m K) of tunnelling, which was calculated again with the walls' scattering added to the modes' widths. The values by axis within one grain include tunnelling.", "Tunnelling isn't calculated again for the mean values without four-phonon scattering and with one isotope of each element, but is held at 0.54 W/(m K).", "By the fitted force constants, the lowest optical mode at Γ is 94 cm⁻¹, with 87% of its kinetic energy on Ca (65% on Ca2 and 22% on Ca1); and the lowest mode of the waves that double the cell, at the zone-boundary point q = (1, 0, 0) ≡ (0, 1, 0), is 55 cm⁻¹, with 49% of its kinetic energy on Ca (46% on Ca2), 28% on Ga and 23% on N (21% on N2). A mode can be low because its atoms are heavy, so these shares needn't show which atom is held most loosely.", "At 600 K its phonons are strongly damped. Heat then also shifts their frequencies, which is left out, and can change the value by a third or more.", "A separate calculation of its harmonic spectrum, by frozen waves, found no imaginary mode at its own wavevectors.", "The remaining notes are on the crystal's structure and ground state.", "The crystal lies 41 meV per atom above another structure of this formula, one from the Materials Project in space group P6_3/m.", "At its size, the gap in r²SCAN is typically 20 to 40% too narrow, by our tests, and can be under half the real one."]}, "run_times": {"this_property": ["Drawing of randomly displaced supercells: 2 s on 4 vCPUs (AMD EPYC).", "r²SCAN single point, 92 runs: from 7 s (70 atoms, 4 k-points) to 26 s (70 atoms, 12 k-points) on 16 vCPUs, summing to 21 min.", "r²SCAN single point, 12 runs (42 atoms, 2×2×2 k-mesh): 22 to 24 s each on 4 vCPUs (AMD EPYC), summing to 4.7 min.", "r²SCAN DFPT permittivity and Born charges with their ground state (14 atoms, 90 k-points, 686-point k-mesh for the density and further k-points of its own for the field's response): 1.9 min on 16 vCPUs (Intel Xeon).", "phono3py and FourPhonon, phonon Boltzmann transport with three-phonon scattering and randomly sampled four-phonon processes, after a fit of force constants to given forces (14 atoms, 550 three-phonon q-points): 6.9 min on 16 vCPUs (AMD EPYC).", "Together these used 8.2 vCPU-hours."]}}